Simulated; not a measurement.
{"formula": "Fr2CoO3", "space_group": "Cmcm", "property": "refractive index and optical absorption", "method": {"name": "r²SCAN+U by independent particles, moved to HSE06's gap, without excitons, local fields, phonons or spin–orbit coupling", "program": "dft", "known_error": "We have no test on magnets, and in our tests on 54 other crystals with direct gaps over 1.2 eV, it missed the refractive index measured below the gap by 3% on average."}, "notes": ["In a magnet one shift for all transitions is crude, and those within an ion's own shell, which colour many such crystals, are missing.", "The onsets share the error of HSE06's gap. In our tests on 44 magnetic insulators of 3d metals, HSE06 missed the measured gap, mostly an edge of absorption, by 0.7 eV on average, and was usually too wide.", "The remaining notes are on the crystal's structure and ground state.", "Nearly all the compounds of Fr from which the hull is built are copies of like elements' compounds, so a missing competing phase is likelier than usual.", "In our tests on oxides, the gap in r²SCAN with a U missed measured ones by 0.5 eV on average, and was about as often too wide as too narrow.", "r²SCAN+U can choose the wrong magnetic order, or give one to a crystal that really has none."], "caution": "The crystal's structure or ground state is in some doubt; see the notes after the results.", "values": {"refractive_index_at_long_wavelengths": 1.96, "electronic_permittivity": 3.83, "refractive_index_at_589_nm": 2.07, "refractive_index_at_589_nm_by_polarisation": {"along a": 2.09, "along b": 2.05, "along c": 2.06}, "birefringence_at_long_wavelengths": 0.046, "birefringence_at_589_nm": 0.044, "abbe_number": 9.2, "onset_of_direct_absorption_at_1_per_μm_eV": 3.02, "onset_above_band_gap_eV": 0.03, "onset_of_direct_absorption_at_10_per_μm_eV": 3.1, "direct_absorption_at_589_nm_per_μm": 0, "efficiency_of_an_ideal_solar_cell_0.5_μm_thick_by_direct_absorption_percent": 4.3}, "structure": {"cell": {"a": 13.449, "b": 6.942, "c": 6.067}, "sites": [["Fr", "8g", 0.1519, 0.2824, 0.25], ["Co", "4c", 0, 0.8477, 0.25], ["O", "4a", 0, 0, 0], ["O", "8g", 0.1105, 0.7144, 0.25]], "relaxed_in": "r²SCAN+U (U = 2.3 eV on Co)", "starting_structure": "a guess, made by putting other elements into another crystal's structure, with its cell estimated from like compounds, by learned potentials and a fit to DFT's volumes"}, "ground_state": {"method": "r²SCAN+U", "program": "dft", "energy_above_hull_meV_per_atom": 17, "magnetic_order": "antiferromagnetic"}, "notes_on_the_results": {"notes": ["Every transition is moved up by 1.25 eV, which makes the least direct gap 3.02 eV, as in HSE06. The band gap in HSE06 is 3.00 eV, and without phonons nothing is absorbed between the two.", "The transition across r²SCAN+U's least direct gap is weak: its Kane energy 2|p|²/m is 0.01 eV, as a mean over polarisations (0.04 along a, 0.00 along b and 0.00 along c). The first transition at that point whose mean Kane energy is 1 eV or more lies 0.88 eV higher. But absorption is strong just above that gap, so the transition across the least direct gap doesn't describe the edge.", "The polarisations' onsets lie close together: their spread, from where one reaches 1 per μm to where all do, is 0.03 eV.", "Up to 10 eV, the mean ε₂, smoothed by 0.1 eV, has peaks of 3.7 at 3.9 eV, 4.3 at 4.5 eV, 2.2 at 5.8 eV and 3.8 at 6.8 eV.", "Sunlight (AM1.5G) offers 1.9 mA/cm² above the band gap of 3.00 eV, of which a film 500 nm thick on a mirror, with no reflection at its front, absorbs 1.7. With only the radiative loss of a perfect absorber with that gap, a film's efficiency would be 4.3%.", "The remaining notes are on the crystal's structure and ground state.", "The crystal lies 17 meV per atom above another structure of this formula, one built by analogy with a form of Cs₂CoO₃, in space group Cmce."]}, "run_times": {"this_property": ["HSE06 single point with band energies (24 atoms, 8 k-points, bands at 3 k-points, spin-polarised): 94 s on 32 vCPUs (Intel Xeon).", "r²SCAN+U single point with independent-particle optics, 2 runs (24 atoms, 64 k-points, spin-polarised): 99 s (1 k-point for the optics, 61 empty bands) and 57 min (125 empty bands, k·p interpolation between the k-points) on 16 vCPUs (Intel Xeon).", "Together these used 17 vCPU-hours."]}}